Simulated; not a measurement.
{"formula": "LiTlCuF6", "space_group": "P-31c", "property": "band gap", "method": {"name": "HSE06, without phonons or spin–orbit coupling, but for the values that name the coupling", "program": "dft", "known_error": "In our tests on 44 magnetic insulators of 3d metals, HSE06 missed the measured gap, mostly an edge of absorption, by 0.7 eV on average, and was usually too wide."}, "notes": ["Excitations within a partly filled d shell can absorb light far below this gap.", "That is with the moments along c, and is only an estimate, since a magnet's band edges may be other states in the two methods.", "The remaining notes are on the crystal's structure and ground state.", "r²SCAN can choose the wrong magnetic order, or give one to a crystal that really has none."], "caution": "The crystal's structure or ground state is in some doubt; see the notes after the results.", "values": {"band_gap_eV": 3.24, "gap_type": "direct", "valence_top_at": "Γ", "conduction_bottom_at": "Γ", "least_direct_gap_eV": 3.24, "band_gap_with_spin_orbit_eV": 3.24, "sizes_of_the_largest_moments_within_atomic_spheres_μB": {"Cu": 0.83}}, "structure": {"cell": {"a": 5.125, "c": 9.534}, "sites": [["Li", "2c", "1/3", "2/3", 0.25], ["Tl", "2b", 0, 0, 0], ["Cu", "2d", "2/3", "1/3", 0.25], ["F", "12i", 0, 0.3471, 0.6344]], "relaxed_in": "r²SCAN", "starting_structure": "a calculated one from the Alexandria database"}, "ground_state": {"method": "r²SCAN", "program": "dft", "energy_above_hull_meV_per_atom": 22, "band_gap_eV": 1.0, "band_gap_with_spin_orbit_eV": 1.0, "magnetic_order": "antiferromagnetic"}, "notes_on_the_results": {"notes": ["Spin–orbit coupling doesn't change the gap in r²SCAN on this structure, and so is taken not to change HSE06's.", "The remaining notes are on the crystal's structure and ground state.", "A distortion to a lower symmetry strains the crystal by up to 2.8% and shifts atoms by up to 0.07 Å, which is averaged out in the structure that is given."]}, "run_times": {"this_property": ["HSE06 single point with band energies (18 atoms, 32 k-points, bands at 2 k-points, spin-polarised): 1.8 min on 16 vCPUs (Intel Xeon)."]}}